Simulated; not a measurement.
{"formula": "K2Be2SnF8", "space_group": "R-3m", "property": "refractive index and optical absorption", "method": {"name": "r²SCAN by independent particles, moved to HSE06's gap, without excitons, local fields, phonons or spin–orbit coupling", "program": "dft", "known_error": "In our tests on 54 crystals with direct gaps over 1.2 eV, it missed the refractive index measured below the gap by 3% on average, while Abbe numbers were about a quarter too high, and absorption near the edge was often only half the measured."}, "notes": ["The onsets rest on HSE06's gap, which is too narrow in such halides, and leave out excitons, which lower a real edge and so take back part of that error. In our tests on five, that gap lay from 1.5 eV under the measured edge of absorption to 0.3 above it.", "Coordinates of k are in the reciprocal axes of the conventional cell.", "The remaining notes are on the crystal's structure and ground state.", "The gap of a halide in r²SCAN is typically 25 to 35% too narrow, by our tests."], "caution": "Some of these results are doubtful; see the notes after them.", "structure": {"cell": {"a": 5.384, "c": 20.339}, "sites": [["K", "6c", 0, 0, 0.2018], ["Be", "6c", 0, 0, 0.401], ["Sn", "3a", 0, 0, 0], ["F", "6c", 0, 0, 0.3259], ["F", "18h", 0.1574, 0.8426, 0.5733]], "relaxed_in": "r²SCAN", "starting_structure": "a calculated one, made by putting other elements into a structure from the Materials Project or the Crystallography Open Database and relaxing it with the learned potential PET-OMat"}, "values": {"refractive_index_at_long_wavelengths": 1.56, "electronic_permittivity": 2.42, "refractive_index_at_589_nm": 1.57, "refractive_index_at_589_nm_by_polarisation": {"across c": 1.58, "along c": 1.57}, "birefringence_at_long_wavelengths": 0.002, "birefringence_at_589_nm": 0.007, "abbe_number": 42, "onset_of_direct_absorption_at_1_per_μm_eV": 6.03, "onset_above_band_gap_eV": 0.09, "onset_of_direct_absorption_at_10_per_μm_eV": 6.05, "direct_absorption_at_589_nm_per_μm": 0, "efficiency_of_an_ideal_solar_cell_0.5_μm_thick_by_direct_absorption_percent": 0.0}, "ground_state": {"method": "r²SCAN", "program": "dft", "energy_above_hull_meV_per_atom": 19, "magnetic_order": "none"}, "notes_on_the_results": {"notes": ["Every transition is moved up by 0.92 eV, which makes the least direct gap 6.03 eV, as in HSE06. The band gap in HSE06 is 5.94 eV, and without phonons nothing is absorbed between the two.", "The transition across r²SCAN's least direct gap, at the zone-boundary point k = (0.5, 0, 0.5), is allowed: its Kane energy 2|p|²/m is 2.13 eV, as a mean over polarisations (3.2 across c and 0.04 along c).", "Some polarisation reaches 1 per μm at 6.03 eV, and at 7.59 eV all of them do, a spread of 1.56 eV. By axis, it is first reached at 6.03 eV across c and 7.59 eV along c. In between, the strongest absorption falls back to 1.9 per μm, at 7.58 eV.", "Up to 13 eV, the mean ε₂, smoothed by 0.1 eV, has peaks of 3.2 at 6.3 eV, 2.2 at 7.0 eV, 4.0 at 8.3 eV and 1.4 at 9.9 eV.", "Spin–orbit coupling, which is left out, narrows the least direct gap by 0.07 eV, and may move the onsets by as much."]}, "run_times": {"this_property": ["HSE06 single point with band energies (13 atoms, 36 k-points, bands at 2 k-points): 10 s on 16 vCPUs (Intel Xeon).", "r²SCAN single point with independent-particle optics (13 atoms, 108 k-points, 84 bands, k·p interpolation between the k-points): 40 s on 4 vCPUs (Intel Xeon).", "r²SCAN single point with independent-particle optics (13 atoms, 108 k-points, 1 k-point for the optics, 25 empty bands): 13 s on 4 vCPUs (Intel Xeon).", "Together these used 6.2 vCPU-minutes."]}}